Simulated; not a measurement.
{"formula": "Zr2FeCo2", "space_group": "Immm", "property": "relaxed structure and formation energy", "method": {"name": "r²SCAN", "program": "dft", "known_error": "On magnetic metals in our tests, it missed measured formation enthalpies by 0.08 eV per atom and volumes by 2% on average. Its competing phases and elements may have used any of our builds. Put on one zero, their energies agreed within 0.13 meV per atom in nine of ten, but about one magnetic run in fifty ended in another state."}, "notes": ["A learned potential took the relaxation's first steps, and DFT finished it. No distortion of lower symmetry was looked for, except any that an order of spins or orbitals brings, so the crystal may be unstable against one.", "The hull is built from a list of measured and predicted phases of these elements, in the same method. Most of those were relaxed by a learned potential and then loosely by DFT, which in a few left the potential's cell as it was.", "In our tests the cohesive energies of 22 transition metals missed by 0.4 eV per atom on average, and a compound carries its elements' errors in proportion.", "The states at the Fermi level are averaged over about 0.1 eV.", "The formation energy is relative to ω-Zr (lower in r²SCAN than its usual form), ferromagnetic bcc Fe and ferromagnetic fcc Co (lower in r²SCAN than its usual form).", "Our list of phases has no other structure of this formula, so none was compared.", "r²SCAN puts the magnetic metals Cr, Fe and Co too low in energy beside many of their compounds, so one that has been made can seem unstable, most of all where that element is among its competing phases. In our tests, the formation energies of CoSb, Co₂P, Zr₂Co, HfCo₂, FeGe, FeSi and Cr₃Si lay about 0.1 to 0.2 eV per atom above measured ones, but those of Pt's alloys with Cr or Fe (CrPt₃, FePt, FePt₃ and Fe₃Pt) lay about as far below.", "r²SCAN can give a metal moments that are too large, or that the real one lacks, and can choose the wrong order."], "structure": {"cell": {"a": 3.877, "b": 5.162, "c": 7.792}, "sites": [["Zr", "4i", 0, 0, 0.2965], ["Fe", "2b", 0, 0.5, 0.5], ["Co", "4g", 0, 0.2618, 0]], "relaxed_in": "r²SCAN", "before_relaxation": {"source": "a calculated one from the Alexandria database", "space_group": "Immm", "cell": {"a": 3.788, "b": 5.168, "c": 7.962}, "sites": [["Zr", "4i", 0, 0, 0.2973], ["Fe", "2b", 0, 0.5, 0.5], ["Co", "4g", 0, 0.2659, 0]]}}, "values": {"formation_energy_eV_per_atom": -0.196, "energy_above_hull_meV_per_atom": 85, "cohesive_energy_eV_per_atom": 5.3, "band_gap_eV": 0.0, "states_at_fermi_level_per_eV_per_atom": 0.82, "unenhanced_sommerfeld_coefficient_mJ_per_K2_per_mol_of_atoms": 1.94, "density_g_per_cm3": 7.58, "volume_Å3_per_atom": 15.6, "magnetic_order": "antiferromagnetic", "kind_of_order_is_decided_in_this_method": true, "net_moment_μB_per_formula_unit": 0.0, "dimensions_of_bonding": 3, "is_polar": false, "nearest_neighbours_Å": {"Fe–Co": 2.36, "Zr–Co": 2.68}, "neighbours": {"Zr": "6 Co (2 at 2.68 and 4 at 2.79 Å), 4 Fe (2 at 3.02 and 2 at 3.03 Å) and 5 Zr (1 at 3.17 and 4 at 3.31 Å)", "Fe": "4 Co at 2.36 Å and 8 Zr (4 at 3.02 and 4 at 3.03 Å) [icosahedron]", "Co": "2 Fe at 2.36 Å, 2 Co at 2.46 and 2.70 Å and 6 Zr (2 at 2.68 and 4 at 2.79 Å)"}, "shortest_distances_of_other_pairs_Å": {"Fe–Fe": 3.88}, "lowest_mixture_of_other_formulas": [{"formula": "ZrCo", "space_group": "Pm-3m", "share_of_atoms": 0.667, "formation_energy_eV_per_atom": -0.318, "structure_is_from": "the Materials Project"}, {"formula": "ZrFe2", "space_group": "Fd-3m", "share_of_atoms": 0.2, "formation_energy_eV_per_atom": -0.199, "structure_is_from": "the Materials Project"}, {"formula": "FeCo", "space_group": "Pm-3m", "share_of_atoms": 0.133, "formation_energy_eV_per_atom": -0.219, "structure_is_from": "the Materials Project"}], "energy_above_that_mixture_meV_per_atom": 85}, "run_times": {"relaxation_and_ground_state": ["The learned potential PET-OMat, first guess at the structure, which DFT may not use (5 atoms): 28 s on 4 vCPUs (AMD EPYC).", "r²SCAN single point, 2 runs (5 atoms, spin-polarised): 24 s (144 k-points) and 46 s (576 k-points, light settings) on 4 vCPUs (Intel Xeon).", "r²SCAN relaxation, 3 runs (spin-polarised): from 8 s (5 atoms, 576 k-points, 6 steps) to 28 s (10 atoms, 240 k-points, 6 steps) on 16 vCPUs (AMD EPYC), summing to 47 s.", "r²SCAN single point, 8 runs: from 12 s (5 atoms, 576 k-points, light settings) to 45 s (5 atoms, 1,080 k-points, spin-polarised) on 4 vCPUs (Intel Xeon), summing to 3.9 min.", "r²SCAN single point, 8 runs (10 atoms, spin-polarised): from 8 s to 41 s (both of those: 540 k-points) on 16 vCPUs, summing to 2.2 min.", "r²SCAN single point with band energies (10 atoms, 540 k-points, bands at 250 k-points, spin-polarised): 40 s on 16 vCPUs (Intel Xeon).", "Together these used 80 vCPU-minutes."]}}